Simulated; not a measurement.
{"property": "binding of a point defect to a dislocation", "host": "InP", "host_structure": "zinc-blende", "dislocation": "30° Shockley partial", "burgers_vector": "1/6⟨112⟩, 2.41 Å long", "line": "⟨110⟩", "glide_plane": "{111}", "core": "P core", "form": "glide set, with its core atoms paired along the line", "defect": "Fe in place of In", "series": ["Substitutes for In, and its vacancy, at the 30° Shockley partial (P core) in InP, by defect", "Fe in place of In at the dislocations of InP, by dislocation"], "definition": "The defect's energy in the perfect crystal less that at its best place found at the core, each over the same cell without it, so that a positive value means attraction. The defect is defined by the atoms added and removed, and may take any shape. The main value has the Fermi level at the middle of each method's own gap, and on each side the charge that HSE06 makes stable there, among those found. The cores' own bands keep their filling.", "cell": "A periodic cell of 576 atoms, 16.7 Å long along the line, has two straight dislocations of opposite sign, joined by a ribbon of intrinsic stacking fault. Each lies 20 Å from the nearest other, and the cell was strained to cancel its mean stress, except along the line. The two cores are chemically unlike, and can carry opposite charges, which shifts each one's electrostatic potential. One dislocation takes the defect.", "method": "Plane-wave PAW DFT in our DFT code, at 0 K, with no vibrations or spin–orbit coupling. Every run has a cutoff of 330 eV (the middle of its fade, and below the program's default for many elements) and Gaussian smearing of 0.01 eV. r²SCAN relaxed the structures, at its own lattice. The values in HSE06 and a dielectric-dependent r²SCAN hybrid (10.3% exact exchange, which is 1/ε∞ in r²SCAN) are single points on those. Each supercell's energy follows our DFT code's search for lower electronic states, magnetic ones included. The reference is a perfect supercell of 576 atoms with the same length along the line. Forces are under 0.02 eV/Å, at the k-point (¼, ¼, ¼). Charged cells have Kumagai and Oba's correction, with r²SCAN's static permittivity (a mean of 12.7), and the two cells are aligned by the potential at the atoms farthest from the cores. A charge counts only where our own test finds its carriers bound to the defect, and not spread through the cell or along a core. A carrier that only a hybrid's own relaxation would trap is missed.", "search": "At the core the learned potential PET-OMat made 67 relaxations, from unlike sites and from random leaps. At each charge of the main search another learned potential relaxed 47 starts. DFT relaxed 16 structures: the lowest of those and some sites picked for their strain or bonding, and at other charges its own lowest and some with a bond opened. The perfect crystal was searched likewise, with 3 in DFT.", "known_errors": "This kind of calculation missed its small check against measurements. In Si, r²SCAN binds neutral O 44% and neutral B 90% more strongly than measured, and neutral Au 53% more weakly, though measurements average over sites. A weaker check of sites, mostly against images of nitride alloys, passed with 9 of 10: in eight cases in GaN, AlN and diamond (four from one experiment) r²SCAN puts the solute on the observed side of the core, as its size alone would, and in GaN it picks the dislocation that gathers more Al, but not the one that gathers more Mg. Binding energies in other hosts, and the charge levels, are unchecked. In 15 repeats, a cell with 1.8 times the atoms changed r²SCAN's binding by 0.025 eV (3%) on average, and by up to 0.08 eV (20%) for a charged dopant in GaAs. In 5, a longer line changed it by 0.016 eV (1%) on average. In 29 random cases, two searches from different seeds, one twice as wide and neither with exchanges of atoms, gave main values within 0.05 eV in 25. For a vacancy and an interstitial in SiC they differed by 0.6 and 0.7 eV (19 and 66%). In 6 cases the energy at some charge differed by over 0.1 eV, so the other charges and the levels are less sure. On 67 bindings in 14 semiconductors, r²SCAN in VASP differed by 0.024 eV (2%) on average, and at most by 0.18 eV (43%), for Cu in InP. That leaves out five in which VASP ended in another spin state, and those in which it gave no value. In 58 tests of r²SCAN, PBEsol and RPBE on small cells, these settings gave forces within 0.5% of those at 600 eV with the default cores.", "doubts": ["A charged defect's binding here includes the electrostatic potential of a charged line, which depends on the distance to the other core, and in a real crystal on its screening."], "charge": {"at_the_core": -1, "in_the_perfect_crystal": -1}, "binding_energy_eV": {"r²SCAN": 0.31, "HSE06": 0.36, "dielectric-dependent r²SCAN hybrid": 0.35}, "agreement": "All find attraction. They span 0.05 eV, or 15% of their mean size.", "by_charge": {"+1": {"r²SCAN at the core": "leaves holes in a band", "r²SCAN in the perfect crystal": "leaves holes in a band"}, "0": {"r²SCAN at the core": "4 P at 2.32–2.37 Å, 5.0 μB", "r²SCAN in the perfect crystal": "4 P at 2.37–2.38 Å, 5.0 μB", "binding_eV": {"r²SCAN": 0.17, "HSE06": 0.17}}, "−1": {"r²SCAN at the core": "4 P at 2.40–2.47 Å, 4.0 μB", "r²SCAN in the perfect crystal": "4 P at 2.38–2.39 Å, 4.0 μB", "binding_eV": {"r²SCAN": 0.31, "HSE06": 0.36}}, "−2": {"r²SCAN at the core": "4 P at 2.35–2.41 Å, 3.0 μB, but not stable while the clean core is neutral, so the core itself may hold these carriers", "r²SCAN in the perfect crystal": "not calculated"}}, "charge_levels": {"about": "Transitions between the charges that count, in eV above the perfect crystal's valence edge, so with no shallow, hydrogen-like ones. HSE06 has only the charges that r²SCAN makes stable in or near its gap, at the core or in the crystal. The core's are given only within the window in which the clean core stays neutral, as judged by the clean array's bands and by opening a bond to trap two carriers.", "r²SCAN": {"crystal's_gap": 1.03, "in_the_perfect_crystal": {"0/−1": 0.71}, "window": [0.49, 0.99], "at_the_core": {"0/−1": 0.57}, "binding_eV_with_the_Fermi_level_at_the_window's_ends": [0.17, 0.31]}, "HSE06": {"crystal's_gap": 1.36, "in_the_perfect_crystal": {"0/−1": 0.62}, "window": [0.55, 1.29], "at_the_core": "none found", "binding_eV_with_the_Fermi_level_at_the_window's_ends": [0.3, 0.36]}}, "by_place": {"about": "r²SCAN's binding at each unlike place that it relaxed, with the charge 0 there and in the perfect crystal. It leaves out 1 where the defect didn't hold that charge or the other dislocation changed, which may be lower.", "columns": ["x from the core's middle (Å)", "y", "the clean site's volume (% over the crystal's)", "nearest atoms", "binding (eV)"], "rows": [[1.0, -6.4, -2.6, "4 P at 2.32–2.37 Å", 0.17], [-0.3, -3.0, 1.2, "4 P at 2.32–2.41 Å", 0.09], [2.0, 0.5, 0.2, "4 P at 2.34–2.41 Å", 0.04], [-9.3, 10.8, 0.1, "4 P at 2.38 Å", -0.01, "between the dislocations"]]}, "structures_in_r²SCAN": {"about": "Of the main states. Atoms are given in Å from the guest, with z along the line, and at the core y normal to {111}. The crystal's nearest neighbours are 2.56 Å apart. A Löwdin charge depends on its basis, and suits only a comparison of the two places.", "clean_core": {"period_ang": 8.35, "in_8.35_ang_of_line": {"rings_of_3_4_5_or_7_atoms": {"5": 3}, "atoms_without_their_four_usual_neighbours": {"P bonded to 3 In and 1 P": 2}}, "shortest_and_longest_bonds_ang": {"In–P": [2.51, 2.68], "P–P": [2.24, 2.24]}, "least_and_greatest_bond_angle_deg": [89, 127]}, "at_the_core": {"ang_from_the_core's_middle": 1.9, "side": "level with its middle", "clean_site's_Voronoi_volume_percent_over_the_crystal's": 9.8, "clean_site's_neighbours": {"P": 4}, "electron's_potential_energy_at_the_clean_site_over_the_far_atoms'_eV": -0.35, "nearest_atoms": "4 P at 2.40–2.47 Å", "ang_off_its_site": 0.06, "host_atoms_that_moved_over_0.3_bonds": 0, "Lowdin_charge_e": 0.99, "moment_added_to_the_cell_muB": 4.0, "guest's_Hirshfeld_moment_muB": 3.39, "charge_correction_eV": 0.05, "atoms": ["Fe 0.00 0.00 0.00", "P 1.37 -0.86 1.77", "P -0.21 2.32 -0.65", "P 1.11 -0.76 -2.06", "P -1.98 -0.95 1.14", "In -1.45 3.29 1.33", "In 0.22 -0.01 3.87", "In 2.17 3.33 -0.53", "In -2.09 -3.42 0.35", "P -2.06 -1.03 3.41", "In 3.72 0.00 1.81", "In 1.42 -3.31 -2.07", "In 3.55 0.01 -2.31", "In 1.49 -3.38 2.08", "P -0.15 2.51 3.50", "In -4.28 0.01 0.67", "In 0.22 -0.01 -4.36", "In -1.42 3.29 -2.76", "P 3.50 2.55 1.57"]}, "in_the_perfect_crystal": {"nearest_atoms": "4 P at 2.38–2.39 Å", "ang_off_its_site": 0.0, "host_atoms_that_moved_over_0.3_bonds": 0, "Lowdin_charge_e": 0.98, "moment_added_to_the_cell_muB": 4.0, "guest's_Hirshfeld_moment_muB": 3.34, "charge_correction_eV": 0.05, "atoms": ["Fe 0.00 0.00 0.00", "P -2.25 -0.79 0.00", "P -0.01 2.38 0.00", "P 1.13 -0.80 -1.94", "P 1.13 -0.80 1.94", "In -2.38 -3.33 0.00", "In 2.35 3.36 0.00", "In 0.02 -0.02 -4.11", "In 0.02 -0.02 4.11", "In -3.57 -0.02 2.03", "In -1.18 3.37 2.04", "In -3.57 -0.02 -2.04", "In -1.17 3.37 -2.04", "In 3.55 -0.02 -2.08", "In 1.20 -3.34 -2.08", "In 1.20 -3.34 2.08", "In 3.55 -0.02 2.08"]}}, "run_times": ["r²SCAN relaxation of the host alone in the dipole's cell, with a search for lower electronic states, in our DFT code (576 atoms): 53 s on one H100.", "a search of a defect's sites and shapes, with the learned potential PET-OMat, 2 runs (576 atoms): 147 to 150 s each on 16 vCPUs (AMD EPYC).", "r²SCAN relaxation of the defect in the dipole's cell, with a search for lower electronic states, in our DFT code, 16 runs (576 atoms): 145 to 343 s each on one H100.", "relaxations with a learned potential, and not DFT, 7 runs (576 atoms): 4 to 7 s each on one shared H100.", "HSE06 single point of the defect in the dipole's cell, with a search for lower electronic states, in our DFT code, 3 runs (576 atoms): 337 to 992 s each on one H100.", "HSE06 single point of the host alone in the dipole's cell, with a search for lower electronic states, in our DFT code (576 atoms): 116 s on one H100.", "r²SCAN relaxation of carriers that the clean core traps, in the dipole's cell, with a search for lower electronic states, in our DFT code, 2 runs (576 atoms): 64 to 370 s each on one H200.", "HSE06 single point of carriers that the clean core traps, in the dipole's cell, with a search for lower electronic states, in our DFT code (576 atoms): 123 s on one H100.", "dielectric-dependent r²SCAN hybrid single point of the defect in the dipole's cell, with a search for lower electronic states, in our DFT code (576 atoms): 671 s on one H100.", "dielectric-dependent r²SCAN hybrid single point of the host alone in the dipole's cell, with a search for lower electronic states, in our DFT code (576 atoms): 146 s on one H200.", "r²SCAN relaxation of the host alone in the perfect supercell, with a search for lower electronic states, in our DFT code (576 atoms): 46 s on one H100.", "r²SCAN relaxation of the defect in the perfect supercell, with a search for lower electronic states, in our DFT code, 3 runs (576 atoms): 129 to 169 s each on one H100.", "HSE06 single point of the defect in the perfect supercell, with a search for lower electronic states, in our DFT code, 2 runs (576 atoms): 873 to 941 s each on one H100.", "HSE06 single point of the host alone in the perfect supercell, with a search for lower electronic states, in our DFT code (576 atoms): 111 s on one H200.", "dielectric-dependent r²SCAN hybrid single point of the defect in the perfect supercell, with a search for lower electronic states, in our DFT code (576 atoms): 758 s on one H100.", "dielectric-dependent r²SCAN hybrid single point of the host alone in the perfect supercell, with a search for lower electronic states, in our DFT code (576 atoms): 148 s on one H200."]}